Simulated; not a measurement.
{"formula": "AgHgSbSe2", "space_group": "P2_1/m", "property": "band gap", "method": {"name": "HSE06, without phonons or spin–orbit coupling, but for the values that name the coupling", "program": "dft", "known_error": "In our tests on 80 compounds of Cu or Ag, HSE06 missed the measured gap by 0.35 eV on average, and was usually too narrow."}, "notes": ["HSE06's band edges were sought on its k-mesh, at points where the ground state's bands lie at or near their edges, and where its own levels pointed to a narrower gap. So a place that symmetry doesn't fix is usually taken from those bands, and is only rough.", "The change that spin–orbit coupling makes to the gap is from HSE06 made self-consistent with it.", "Coordinates of k are in the reciprocal axes of the conventional cell."], "caution": "The crystal's structure or ground state is in some doubt; see the notes after the results.", "structure": {"cell": {"a": 5.651, "b": 5.695, "c": 8.904, "beta": 97.4}, "sites": [["Ag", "2e", 0.074, 0.25, 0.1286], ["Hg", "2e", 0.5443, 0.25, 0.0712], ["Sb", "2e", 0.2049, 0.25, 0.6331], ["Se", "2e", 0.8761, 0.25, 0.3958], ["Se", "2e", 0.9081, 0.25, 0.8275]], "relaxed_in": "r²SCAN+rVV10", "starting_structure": "a calculated one from the Alexandria database"}, "values": {"band_gap_eV": 0.42, "gap_type": "indirect", "valence_top_at": "zone-boundary point k = (0, 0, 0.5)", "conduction_bottom_at": "near k = (0.5, 0.39, −0.49)", "least_direct_gap_eV": 0.74, "least_direct_gap_at": "near k = (0.5, 0.4, −0.5)", "band_gap_with_spin_orbit_eV": 0.34, "least_direct_gap_with_spin_orbit_eV": 0.72}, "ground_state": {"method": "r²SCAN+rVV10", "program": "dft", "energy_above_hull_meV_per_atom": 128, "band_gap_eV": 0.28, "band_gap_with_spin_orbit_eV": 0.21, "magnetic_order": "none"}, "notes_on_the_results": {"notes": ["The coupling changes the ground state's gap, and its direct gaps on average, by so little that the bands are taken not to be inverted by it.", "The remaining notes are on the crystal's structure and ground state.", "Started from a learned potential's guess instead, DFT relaxes the crystal into another form, with space group P2_1/m and 24.63 Å³ per atom, which is 86 meV per atom lower, and which the energy above the hull doesn't count."]}, "run_times": {"this_property": ["HSE06 single point with band energies, 10 runs (10 atoms): from 31 s (18 k-points, bands at 13 k-points) to 76 s (60 k-points, bands at 14 k-points) on 16 vCPUs (AMD EPYC), summing to 8.0 min.", "HSE06 single point, 3 runs (10 atoms): from 31 s (18 k-points) to 2.8 min (60 k-points) on 16 vCPUs (AMD EPYC), summing to 4.3 min.", "HSE06+SOC single point with band energies, 3 runs (10 atoms, 36 k-points): from 3.2 min (bands at 3 k-points) to 4.4 min (bands at 15 k-points) on 32 vCPUs (AMD EPYC), summing to 12 min.", "Together these used 9.6 vCPU-hours."]}}